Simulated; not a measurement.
{"formula": "Mg5MnCl12", "space_group": "C2/m", "property": "magnetic ground state among collinear orders", "method": {"name": "r²SCAN+U+rVV10 (U = 1.7 eV on Mn)", "program": "dft", "known_error": "On oxides and halides with a U in our tests, it told rightly whether a magnet has a net moment or is an antiferromagnet in 158 of 184, missed measured ordered moments by 0.3 μB on average, and gave an order to 10 of 11 that really have none. Its competing phases and elements may have used any of our builds. Put on one zero, their energies agreed within 0.13 meV per atom in nine of ten, but about one magnetic run in fifty ended in another state."}, "notes": ["The moments are spins alone, and a site's is that within a sphere whose radius is about 0.4 of its atom's shortest bond.", "In our tests on five chlorides and bromides, the gap in r²SCAN with a U was up to 1.5 eV too narrow."], "caution": "Some of these results are doubtful; see the notes after them.", "structure": {"cell": {"a": 6.294, "b": 10.902, "c": 11.847, "beta": 100.19}, "sites": [["Mg", "2a", 0, 0, 0], ["Mg", "4g", 0, 0.3334, 0], ["Mg", "4h", 0, 0.1667, 0.5], ["Mn", "2d", 0, 0.5, 0.5], ["Cl", "4i", 0.2012, 0, 0.6184], ["Cl", "4i", 0.3724, 0, 0.1171], ["Cl", "8j", 0.1278, 0.1666, 0.8831], ["Cl", "8j", 0.2085, 0.3309, 0.6184]], "relaxed_in": "r²SCAN+U+rVV10 (U = 1.7 eV on Mn)", "starting_structure": "a calculated one from the Alexandria database"}, "values": {"magnetic_order": "ferromagnetic", "kind_of_order_is_decided_in_this_method": false, "net_moment_μB_per_formula_unit": 5.0, "magnetisation_T": 0.15, "site_moments_μB": {"Mn": 4.49}}, "ground_state": {"method": "r²SCAN+U+rVV10", "program": "dft", "energy_above_hull_meV_per_atom": 1}, "notes_on_the_results": {"notes": ["The lowest orders that were compared lie within 1 meV per magnetic atom of each other, so in this method the crystal would order only below about 10 K, if at all, unless other pairs of spins couple more strongly.", "The magnetic order is undecided, since the lowest states are too close to rank with confidence. One of them has opposed spins and no net moment, and the values are for another.", "This is the lowest state found from ten collinear starts. With the full k-points, and relaxed only where that promised a gain, the best other state, in which the share of Mn–Mn pairs that are opposed is none at 6.29 Å and all at 11.85 Å, lies within 0.1 meV per Mn of it."]}}